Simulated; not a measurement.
{"formula": "Sr2LaNbN4", "space_group": "Pmn2_1", "property": "lattice thermal conductivity", "of": {"temperature_K": 600}, "method": {"name": "the phonons' Boltzmann equation with three-phonon, four-phonon and isotope scattering, and wave-like tunnelling between branches, on forces from r²SCAN", "program": "The DFT code, phono3py 4.13 and FourPhonon 1.3, with our own scripts for the force constants", "known_error": "In our test of r²SCAN near 300 K on 7 crystals with such strongly damped phonons, it was typically a factor of 1.4 from the measured value, and mostly too low."}, "notes": ["The crystal is taken as perfectly ordered, and any mixing of its elements on one kind of site, as in a solid solution, would usually lower the conductivity, and greatly if their masses differ widely.", "The conductivity is a mean over directions, for the perfect lattice as it is at 0 K, whether or not that survives to this temperature.", "The force constants were fitted to the forces in 86 randomly displaced supercells, with Born charges found by perturbation theory with r²SCAN.", "The strongest bonds set the cubic forces' share, which says little of a loosely held atom.", "The carriers' medians are weighted by the heat that each mode carries, and that of the free path needn't be the product of the other two. These medians follow whichever modes still carry the heat, so more scattering can raise them.", "Branches are counted from the lowest at each wavevector.", "The phonons' mesh has 441 wavevectors, and a listed mode's share of the heat is that of all its equivalent wavevectors together. The modes nearest Γ also stand for the longer waves that the mesh misses, so their shares, and those of the lowest frequencies, depend on the mesh.", "Tunnelling between branches is in the conductivity, and is left out of the shares of the heat and of the medians.", "Wavevectors q are in the reciprocal axes of the conventional cell.", "The remaining notes are on the crystal's structure and ground state.", "The gap in r²SCAN is typically 20 to 30% too narrow, by our tests."], "caution": "Some of these results are doubtful; see the notes after them.", "values": {"conductivity_W_per_m_K": 3.5, "conductivity_by_axis_W_per_m_K": {"a": 3.6, "b": 2.5, "c": 4.5}, "isotopically_pure_conductivity_W_per_m_K": 3.5, "conductivity_in_100_nm_grains_W_per_m_K": 2.7, "conductivity_by_axis_within_one_100_nm_grain_W_per_m_K": {"a": 2.7, "b": 1.8, "c": 3.5}, "frequency_below_which_heat_is_carried_in_100_nm_grains_cm-1": {"50%": 56, "90%": 150}, "percent_of_heat_by_the_lowest_three_branches_in_100_nm_grains": 59, "lattice_thermal_diffusivity_mm2_per_s": 1.8, "isochoric_heat_capacity_MJ_per_m3_K": 2.0, "heat_carriers": {"median_free_path_nm": 26, "median_speed_km_per_s": 2.6, "median_lifetime_ps": 8.7, "percent_of_heat_capacity_that_carries_half_the_heat": 1.2}, "frequency_below_which_heat_is_carried_cm-1": {"50%": 47, "90%": 134}, "percent_of_heat_by_frequency_cm-1": {"0 to 25": 18, "25 to 50": 37, "50 to 75": 19, "75 to 100": 8, "100 to 125": 7, "125 to 150": 4, "150 to 175": 2, "175 to 200": 0, "200 to 225": 1, "over 225": 5}, "percent_of_heat_by_branch": {"1": 20, "2": 30, "3": 18, "4": 6, "5": 3, "6": 2, "7 to 48": 21}, "modes_that_carry_the_most_heat": [{"branch": 2, "at": "q = (0, 1/7, 0)", "equivalent_wavevectors": 2, "frequency_cm-1": 20, "speed_km_per_s": 3.0, "lifetime_ps": 91, "percent_of_heat": 3.1}, {"branch": 2, "at": "q = (1/7, 1/7, 0)", "equivalent_wavevectors": 4, "frequency_cm-1": 27, "speed_km_per_s": 2.9, "lifetime_ps": 51, "percent_of_heat": 2.8}, {"branch": 2, "at": "q = (1/7, 0, 0)", "equivalent_wavevectors": 2, "frequency_cm-1": 19, "speed_km_per_s": 3.1, "lifetime_ps": 74, "percent_of_heat": 2.4}, {"branch": 2, "at": "q = (0, 0, 1/9)", "equivalent_wavevectors": 2, "frequency_cm-1": 19, "speed_km_per_s": 2.9, "lifetime_ps": 67, "percent_of_heat": 2.1}, {"branch": 3, "at": "q = (0, 1/7, 1/9)", "equivalent_wavevectors": 4, "frequency_cm-1": 49, "speed_km_per_s": 5.1, "lifetime_ps": 12, "percent_of_heat": 1.9}, {"branch": 2, "at": "q = (1/7, 1/7, 1/9)", "equivalent_wavevectors": 8, "frequency_cm-1": 28, "speed_km_per_s": 2.6, "lifetime_ps": 24, "percent_of_heat": 1.9}, {"branch": 3, "at": "q = (1/7, 1/7, 1/9)", "equivalent_wavevectors": 8, "frequency_cm-1": 55, "speed_km_per_s": 4.4, "lifetime_ps": 8.5, "percent_of_heat": 1.9}, {"branch": 2, "at": "q = (1/7, 0, 1/9)", "equivalent_wavevectors": 4, "frequency_cm-1": 21, "speed_km_per_s": 2.9, "lifetime_ps": 34, "percent_of_heat": 1.8}], "heat_capacity_weighted_anharmonic_linewidth_percent_of_frequency": 4.1, "cubic_forces_at_classical_thermal_displacements_percent_of_harmonic": 20, "four_phonon_percent_of_heat_carrying_phonons_scattering": 7, "tunnelling_percent_of_conductivity": 10}, "structure": {"cell": {"a": 7.767, "b": 7.113, "c": 5.64}, "sites": [["Sr", "4b", 0.2448, 0.1664, 0], ["La", "2a", 0, 0.3614, 0.494], ["Nb", "2a", 0, 0.6736, 0.9693], ["N", "2a", 0, 0.4047, 0.0546], ["N", "2a", 0, 0.6668, 0.6284], ["N", "4b", 0.2191, 0.8053, 0.0438]], "relaxed_in": "r²SCAN", "starting_structure": "a calculated one from the Alexandria database"}, "ground_state": {"method": "r²SCAN", "program": "dft", "energy_above_hull_meV_per_atom": 21, "magnetic_order": "none"}, "notes_on_the_results": {"notes": ["The conductivity would be 8% higher without four-phonon scattering, and 4% lower in the relaxation-time approximation.", "Our own correction for the longest sound waves, which phono3py's mesh samples poorly, gives 11% of the conductivity.", "The grains' walls are taken to scatter every phonon. The conductivity in grains includes 0.36 W/(m K) of tunnelling, which was calculated again with the walls' scattering added to the modes' widths. The values by axis within one grain include tunnelling.", "Tunnelling isn't calculated again for the mean values without four-phonon scattering and with one isotope of each element, but is held at 0.36 W/(m K).", "By the fitted force constants, the lowest optical mode at Γ is 56 cm⁻¹, moving the atoms mostly along a, with 39% of its kinetic energy on La, 35% on Sr, 13% on N and 13% on Nb; and the lowest mode of the waves that double the cell, at q = (0, 1/2, 0), is 15 cm⁻¹, moving the atoms mostly along a, with 38% of its kinetic energy on Sr, 30% on La, 19% on Nb and 12% on N. Under 40 cm⁻¹ the fit can be off by tens of cm⁻¹, and can hide a weak instability. A mode can be low because its atoms are heavy, so these shares needn't show which atom is held most loosely.", "At 600 K its phonons are strongly damped. Heat then also shifts their frequencies, which is left out, and can change the value by a third or more.", "In its harmonic spectrum, by frozen waves, a mode at Γ or on the zone's boundary is too soft, beside the calculation's noise, to be sure of its frequency or that it's real."]}, "run_times": {"this_property": ["Drawing of randomly displaced supercells: 2 s on 4 vCPUs (AMD EPYC).", "r²SCAN single point, 76 runs: from 7 s (64 atoms, 4 k-points) to 23 s (80 atoms, 2×2×2 k-mesh) on 16 vCPUs, summing to 15 min.", "r²SCAN single point, 14 runs: from 12 s to 24 s (both of those: 48 atoms, 4 k-points) on 4 vCPUs (AMD EPYC), summing to 3.8 min.", "r²SCAN DFPT permittivity and Born charges with their ground state (16 atoms, 48 k-points, further k-points of its own for the field's response): 32 s on 16 vCPUs (AMD EPYC).", "phono3py and FourPhonon, phonon Boltzmann transport with three-phonon scattering and randomly sampled four-phonon processes, after a fit of force constants to given forces (16 atoms, 441 three-phonon q-points): 3.7 min on 16 vCPUs (AMD EPYC).", "Together these used 5.4 vCPU-hours."]}}